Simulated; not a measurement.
{"step": "Ge–H → bare Ge + H in a nearby bond", "site": "a dangling bond on Ge, backed by two Si and one Ge", "place": "0.5 Å into the Si₀.₅Ge₀.₅ from interface 2, relaxed Si₀.₅Ge₀.₅(001) under SiO₂", "stack": "SiO₂ on relaxed Si₀.₅Ge₀.₅(001)", "series": ["H that leaves one passivated site, to end in a nearby bond (at H112, a dangling bond on Ge, backed by two Si and one Ge) in a stack of SiO₂ on relaxed Si₀.₅Ge₀.₅(001), by the charge", "the step X–H → bare X + H in a nearby bond (X is the site's own atom), at the dangling bonds in a stack of SiO₂ on relaxed Si₀.₅Ge₀.₅(001)", "X–H → bare X + H in a nearby bond (X is the site's own atom), at the dangling bond that H112 leaves in a stack of SiO₂ on relaxed Si₀.₇₅Ge₀.₂₅(001), and in stacks of the same bonding, by the channel's share of Ge"], "model": "The clean cell has 212 atoms and is 11.1 × 11.1 Å in the plane. It repeats 18 Å of Si₀.₅Ge₀.₅ and 12 Å of amorphous SiO₂, with no vacuum. In the plane the Si₀.₅Ge₀.₅ has r²SCAN's lattice constant (a = 5.550 Å). The alloy is ordered, but its atoms that bond to the film's anions are all Si, and those that bear H are Ge. Its band edges are those of a 16-atom cell, which in r²SCAN lay within 0.06 eV (about 10% of the gap) of the mean of six random 64-atom ones. The film is one small, fully bonded network of about 2.2 g/cm³, which stands in for the glass. The channel's atoms with one, two and three bonds to O number 5, 2 and 1 at interface 1, and 4, 3 and 2 at interface 2. The cell is one of 48 networks that were annealed by switching bonds under a model of springs, with four H atoms on chosen sorts of site. The learned potential PET-MAD relaxed the lowest, and r²SCAN chose among eight for a low energy, a clean gap, a small field in the channel and a usual density. The cell was aged until 47 anneals and pushes with PET-MAD proposed nothing that r²SCAN put 0.01 eV lower. r²SCAN then relaxed its atoms and its period. A real interface has many local structures, and this is only one.", "method": "Plane-wave PAW DFT in our DFT code, with waves that fade out about a cutoff of 510 eV and end at 561, the one k-point (¼, ¼, ¼) and 0.01 eV of Gaussian smearing. A model of springs sketched routes for this step, with its possible partners and the sides from which they meet. A learned potential followed those, and proposed 3 routes. The meta-GGA r²SCAN took a single point at each one's top, and relaxed the ends of each, with all atoms free in a fixed lattice. It ran a climbing-image nudged elastic band of five inner images on 2 of them, and the one with about the lowest top is given, with a preference for the named bonds and for low ends. The screened hybrid HSE06 then relaxed that route's ends and band again. The values in the double range-separated hybrid HISS are single points on HSE06's structures. The values in the GGA RPBE are single points on r²SCAN's structures. The periodic images of each stage's fitted dipole are removed by this study's own model of layered dielectrics. Every functional's start, top and end were solved with a search for lower electronic states. This is one step at one site of one model, and another mechanism can be lower. The energies have no vibrations, tunnelling or temperature.", "known_errors": "Against 10 measured activation energies of H₂'s reaction with dangling bonds and of the H's loss, with zero-point terms, HSE06 was 0.35 eV off on average (16% of their size). That missed our marks, but beat predicting no change between like cases. The others' mean misses were: HISS 0.36 eV (17%), r²SCAN 0.39 eV (18%). At the Si and Ge of a channel, its barriers counted from H₂ in the gas were on average 0.33 eV too low (21%), and its energies to free an H atom 0.48 eV too high (18%). Some of the measured barriers count from H₂ dissolved in the oxide, which could move that first error by 0.1 eV (6%) either way. Those are all in Si, SiGe, SiC or SiO₂, and no other material's, passivant's or step's energy was checked. In 162 cases drawn at random, a wider search from another seed found a top over 0.1 eV lower in r²SCAN for 11, by up to 1.05 eV (65% of its barrier). In 124 cases, VASP's r²SCAN barrier on the same structures differed by 0.01 eV on average (0.9%).", "notes": ["In HSE06 the path from the end has to climb at least 0.50 eV out of a well past the top, which is more than its barrier. So no rate is given that way.", "In HSE06 the path passes a well of at least 0.50 eV, so it is more than one step, and only one of its tops was climbed.", "In r²SCAN the path from the end has to climb at least 0.73 eV out of a well past the top, which is more than its barrier. So no rate is given that way.", "In r²SCAN the path passes a well of at least 0.73 eV, so it is more than one step, and only one of its tops was climbed.", "In r²SCAN another route's end, with the products placed otherwise, lies 0.35 eV under this one's, so the barrier from there is that much higher."], "conventions": "The reaction energy is the end's less the start's. Each is this route's own local minimum, with the reactants or the products side by side, and their lowest form can lie well under it. Atoms keep their numbers in the clean stack, but for added ones and the site's own H, which follow those, and z runs across the layers. Each near atom is given in one periodic image, so a bond may cross the cell's edge. An IAO charge is an atom's charge in our DFT code's intrinsic atomic orbitals.", "bonds_in_HSE06": {"broken": ["Ge5–H213", "Si14–Ge22"], "formed": ["Si14–H213", "Ge22–H213"]}, "barrier_eV": {"HSE06": 2.26, "HISS": 2.53, "r²SCAN": 2.19, "RPBE": 1.93}, "reverse_barrier_eV": {"HSE06": 0.31, "HISS": 0.39, "r²SCAN": 0.31, "RPBE": 0.22}, "reaction_energy_eV": {"HSE06": 1.95, "HISS": 2.15, "r²SCAN": 1.89, "RPBE": 1.71}, "agreement_of_the_functionals": {"spread_of_the_barrier": "0.60 eV, or 27% of HSE06's barrier", "all_give_the_reaction_energy_one_sign": true}, "paths": {"HSE06": {"distance_along_it_angstrom": [0.0, 1.75, 3.21, 4.88, 6.39, 8.05, 9.03], "uncorrected_energy_eV": [0.0, 1.46, 0.95, 0.96, 1.5, 2.26, 1.96], "lengths_angstrom": {"Ge5–H213": [1.52, 1.72, 1.87, 1.6, 1.76, 2.48, 3.17], "Si14–Ge22": [2.42, 2.41, 2.4, 2.4, 2.4, 2.64, 3.2], "Si14–H213": [3.27, 3.38, 2.94, 2.63, 1.61, 1.54, 1.6], "Ge22–H213": [4.73, 5.36, 5.06, 4.46, 3.44, 2.1, 1.71]}}, "r²SCAN": {"distance_along_it_angstrom": [0.0, 1.62, 3.04, 4.99, 6.83, 8.37, 9.39], "uncorrected_energy_eV": [0.0, 1.63, 0.9, 0.94, 1.51, 2.2, 1.89], "lengths_angstrom": {"Ge5–H213": [1.52, 1.65, 1.87, 1.6, 1.76, 2.49, 3.19], "Si14–Ge22": [2.42, 2.42, 2.4, 2.4, 2.39, 2.64, 3.21], "Si14–H213": [3.26, 3.43, 3.0, 2.67, 1.57, 1.53, 1.6], "Ge22–H213": [4.73, 5.38, 5.13, 4.48, 3.34, 2.1, 1.71]}}}, "hydrogen's_vibrations_in_r²SCAN": {"moving_atoms_with_all_others_held": ["H213"], "harmonic_modes_per_cm": {"start": [549, 636, 2137], "top": ["363i", 520, 1853], "end": [442, 675, 1791]}, "zero_point_energy_to_add_eV": {"barrier": {"H": -0.059, "D": -0.042}, "reverse_barrier": {"H": -0.033, "D": -0.024}, "reaction_energy": {"H": -0.026, "D": -0.018}}}, "rates": {"about": "Estimates as (kT/h) exp(−barrier/kT), with any zero-point term above, and with no entropy or tunnelling. They are for atoms that already lie as at that end, so the supply of a reactant isn't in them. A barrier under 0.15 eV has none, nor has a path with no top between its ends, or an end that is held or that lies over a dip. The isotope ratio is from the harmonic partition functions of the modes above. An error of 0.1 eV is a factor of 18 at 125 °C, and of 6 at 400 °C.", "forward at 125 °C": {"log10_per_second": {"HSE06": -14.9, "HISS": -18.4, "r²SCAN": -14.1, "RPBE": -10.8}, "spread_in_decades": 7.6, "rate_over_that_with_D_for_every_moving_H": 1.8}, "forward at 400 °C": {"log10_per_second": {"HSE06": -3.3, "HISS": -5.4, "r²SCAN": -2.8, "RPBE": -0.9}, "spread_in_decades": 4.5, "rate_over_that_with_D_for_every_moving_H": 1.6}}, "electrons_in_HSE06": {"gap of Si₀.₅Ge₀.₅, eV": 0.93, "start": {"iao_charges": {"H213": -0.01, "Ge5": -0.05, "Si14": -0.04, "Ge22": -0.05}}, "top": {"iao_charges": {"H213": 0.03, "Ge5": -0.15, "Si14": -0.01, "Ge22": 0.04}, "localised orbitals over the valence edge of Si₀.₅Ge₀.₅": [{"eV": -0.58, "spin": "both", "filling": 1.0, "largest_shares": {"Ge5": 0.18, "Si4": 0.05, "Ge13": 0.03, "Ge18": 0.03}}, {"eV": 1.02, "spin": "both", "filling": 0.0, "largest_shares": {"Ge22": 0.1, "Ge5": 0.07, "H213": 0.07, "Ge25": 0.07}}]}, "end": {"iao_charges": {"H213": -0.09, "Ge5": -0.25, "Si14": 0.12, "Ge22": 0.16}, "localised orbitals over the valence edge of Si₀.₅Ge₀.₅": [{"eV": -0.41, "spin": "both", "filling": 1.0, "largest_shares": {"Ge5": 0.29, "Ge13": 0.07, "Si4": 0.06, "Ge18": 0.05}}, {"eV": 1.22, "spin": "both", "filling": 0.0, "largest_shares": {"Ge22": 0.12, "Si14": 0.07, "H213": 0.06, "Si42": 0.03}}]}}, "ends_in_HSE06": {"start": [{"atom": "H213", "bonds_angstrom": {"Ge5": 1.523}}, {"atom": "Ge5", "bonds_angstrom": {"H213": 1.523, "Si14": 2.418, "Si4": 2.425, "Ge13": 2.472}, "bond_angles_degrees": [102.0, 107.7, 110.0, 111.1, 111.9, 114.1]}, {"atom": "Si14", "bonds_angstrom": {"Si8": 2.319, "Si23": 2.333, "Ge22": 2.417, "Ge5": 2.418}, "bond_angles_degrees": [98.3, 104.8, 108.8, 111.9, 113.5, 119.8]}, {"atom": "Ge22", "bonds_angstrom": {"Si30": 2.363, "Si14": 2.417, "Ge9": 2.426, "Ge25": 2.45}, "bond_angles_degrees": [106.2, 107.7, 108.0, 110.7, 111.1, 113.0]}], "end": [{"atom": "H213", "bonds_angstrom": {"Si14": 1.603, "Ge22": 1.713}, "bond_angles_degrees": [149.2]}, {"atom": "Ge5", "bonds_angstrom": {"Si14": 2.44, "Si4": 2.471, "Ge13": 2.569}, "bond_angles_degrees": [91.1, 93.3, 101.5]}, {"atom": "Si14", "bonds_angstrom": {"H213": 1.603, "Si23": 2.317, "Si8": 2.333, "Ge5": 2.44}, "bond_angles_degrees": [99.7, 101.4, 105.0, 109.0, 113.3, 124.5]}, {"atom": "Ge22", "bonds_angstrom": {"H213": 1.713, "Si30": 2.362, "Ge9": 2.405, "Ge25": 2.427}, "bond_angles_degrees": [91.0, 99.3, 114.1, 114.9, 115.7, 118.0]}]}, "near_atoms_in_HSE06_angstrom": {"start": {"H213": [-0.66, 0.09, -2.99], "Si14": [0.21, -1.42, -0.22], "Ge22": [1.58, -0.01, 1.18], "Ge5": [-1.38, -0.43, -1.75], "Ge13": [-2.39, 1.35, -0.35], "Si30": [0.31, 1.34, 2.65], "Si21": [-1.09, 2.58, 1.28], "Si23": [-1.04, -2.94, 1.03], "Ge9": [2.96, 1.46, -0.17], "Si8": [1.91, -2.41, -1.45], "O157": [0.5, 2.23, -2.51], "O144": [2.93, -1.22, -1.93], "Ge29": [-2.49, -1.5, 2.37], "Ge18": [-3.9, 0.01, 1.02], "Ge25": [3.12, -1.45, 2.42], "O207": [1.25, -2.99, -2.83], "Si1": [4.04, -0.11, -1.49], "Si4": [-3.02, -2.05, -2.48], "O111": [-2.65, -3.5, -1.86], "Si126": [-0.11, 3.19, -3.68], "Si15": [-2.17, -4.38, -0.56], "Si38": [1.72, 2.77, 3.88], "O110": [-4.48, -1.73, -1.82], "O161": [-1.38, 2.5, -4.39], "O191": [-3.07, -2.18, -4.12], "Ge33": [4.51, -0.02, 3.82]}, "top, those over 0.1 Å from the start": {"H213": [0.0, 0.0, 0.0], "Si14": [0.15, -1.5, -0.29], "Ge22": [1.67, 0.01, 1.26], "Ge5": [-1.2, -0.31, -2.15], "Ge13": [-2.33, 1.27, -0.45]}, "end, those over 0.1 Å from the start": {"H213": [0.56, -0.36, 0.37], "Si14": [-0.07, -1.55, -0.51], "Ge22": [1.83, 0.2, 1.38], "Ge5": [-1.27, -0.29, -2.22], "Ge13": [-2.32, 1.23, -0.44], "Ge9": [3.04, 1.53, -0.22], "O144": [2.86, -1.21, -1.85]}}, "other_routes_in_r²SCAN": ["Its top lies 0.10 eV over the given one's."], "run_times": ["r²SCAN relaxation in our DFT code (212 atoms): 49 s on 16 vCPUs (AMD EPYC).", "r²SCAN single point with a search for lower states in our DFT code, 6 runs (212 atoms): 103 to 212 s each on 16 vCPUs (AMD EPYC, Intel Xeon).", "sketches of the reaction's routes from a model of springs, 2 runs: 6 s each on 2 vCPUs (AMD EPYC, Intel Xeon).", "searches for saddles and their ends with a learned potential, and not DFT, 2 runs (212 atoms): 38 to 39 s each on one shared H100.", "r²SCAN single point in our DFT code, 9 runs (212 atoms): 32 to 109 s each on 16 vCPUs (AMD EPYC, Intel Xeon).", "r²SCAN relaxation of a reaction's end in our DFT code, 18 runs (212 atoms): 54 to 274 s each on 16 vCPUs (AMD EPYC, AMD EPYC 9755, Intel Xeon, Intel Xeon 6975P-C, Intel Xeon Platinum 8488C).", "r²SCAN elastic band in our DFT code, 5 runs (212 atoms): 586 to 1,872 s each on 16 vCPUs (AMD EPYC, Intel Xeon, Intel Xeon 6975P-C).", "HSE06 relaxation in our DFT code (212 atoms): 384 s on 16 vCPUs (AMD EPYC).", "HSE06 single point with a search for lower states in our DFT code, 6 runs (212 atoms): 33 to 46 s each on one H100.", "HSE06 relaxation of a reaction's end in our DFT code, 2 runs (212 atoms): 145 to 766 s each on 16 vCPUs (AMD EPYC, Intel Xeon).", "HSE06 elastic band in our DFT code (212 atoms): 112 s on one H100.", "HISS single point with a search for lower states in our DFT code, 5 runs (212 atoms): 47 to 64 s each on one H100.", "HISS single point with a search for lower states in our DFT code (212 atoms): 56 s on one H200.", "RPBE single point with a search for lower states in our DFT code, 6 runs (212 atoms): 94 to 185 s each on 16 vCPUs (AMD EPYC, Intel Xeon).", "r²SCAN displacements of hydrogen in our DFT code, 3 runs (212 atoms): 171 to 317 s each on 16 vCPUs (AMD EPYC, Intel Xeon).", "search of the reaction's routes with the learned potential PET-MAD (212 atoms): 728 s on 16 vCPUs (AMD EPYC)."]}